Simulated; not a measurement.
{"formula": "GdCd4O(BO3)3", "space_group": "Cm", "property": "relaxed structure and ground state", "method": {"name": "PBE", "program": "dft", "in_general": "The crystal is relaxed with density functional theory in a plane-wave PAW code, using PBE, a GGA functional, with spin. DFT starts from a learned potential's guess (PET-MAD or PET-OMat) where that lies near the starting structure, and from the starting structure too where the guess goes far. A few collinear magnetic orders are tried wherever a moment survives, and the relaxation keeps the starting symmetry unless such an order lowers it. All this is at 0 K, for perfectly ordered crystals, without zero-point energy, spin–orbit coupling, a Hubbard U or long-range dispersion forces."}, "values": {"volume_Å3_per_atom": 12.45, "density_g_per_cm3": 5.92, "formation_energy_eV_per_atom": -1.997, "band_gap_eV": 1.97, "least_direct_gap_eV": 2.09, "magnetic_order": "antiferromagnetic", "net_spin_moment_μB_per_formula_unit": 0.0, "largest_atomic_spin_moment_μB": 6.78}, "structure": {"cell": {"a": 8.025, "b": 15.928, "c": 3.565, "beta": 100.33}, "sites": [["Gd", "2a", 0.0033, 0, -0.0009], ["Cd", "4b", 0.1448, 0.3875, 0.3328], ["Cd", "4b", 0.268, 0.1834, 0.6424], ["B", "2a", 0.3747, 0, 0.7067], ["B", "4b", 0.4562, 0.3029, 0.0891], ["O", "2a", 0.2005, 0, 0.5931], ["O", "2a", 0.8251, 0, 0.4238], ["O", "4b", 0.0937, 0.1434, 0.0807], ["O", "4b", 0.2968, 0.3245, 0.8925], ["O", "4b", 0.4608, 0.0759, 0.7631], ["O", "4b", 0.4772, 0.2306, 0.3055]], "relaxed_in": "PBE", "starting_structure": "a measured one from the Crystallography Open Database", "before_relaxation": {"space_group": "Cm", "cell": {"a": 7.992, "b": 15.777, "c": 3.494, "beta": 100.22}, "sites": [["Gd", "2a", 0, 0, 0], ["Cd", "4b", 0.1487, 0.3878, 0.3389], ["Cd", "4b", 0.2664, 0.1782, 0.6449], ["B", "2a", 0.3818, 0, 0.7086], ["B", "4b", 0.4558, 0.3014, 0.0906], ["O", "2a", 0.2108, 0, 0.5966], ["O", "2a", 0.8248, 0, 0.4146], ["O", "4b", 0.094, 0.1472, 0.0786], ["O", "4b", 0.2939, 0.3209, 0.8846], ["O", "4b", 0.4627, 0.0771, 0.7616], ["O", "4b", 0.4752, 0.2303, 0.2996]]}}, "measured": ["Measured at an unlisted temperature: a = 7.992 Å, b = 15.777 Å, c = 3.494 Å and β = 100.22° (Zou et al., Journal of Materials Chemistry, 2012; COD 7208618). The relaxed volume is 3.4% larger. In the measured cell, the relaxed fractional coordinates put every atom within 0.09 Å of its measured place."], "notes_on_the_results": {"notes": ["Relaxed GdCd₄O(BO₃)₃: space group Cm, 18 atoms in the primitive cell, 12.45 Å³ per atom, 5.92 g/cm³", "Neighbours: Gd has 6 O at 2.26 to 2.41 Å [GdO₆ octahedron, angles 76 to 104°; 2 more O at 3.24 Å]. Cd1 has 6 O at 2.29 to 2.38 Å [CdO₆ octahedron, angles 79 to 102°]. Cd2 has 7 O (5 at 2.30 to 2.41 and 2 at 2.75 to 2.79 Å) [1 more O at 2.97 Å]. B1 and B2 have 3 O at 1.38 to 1.40 Å. O1 has 1 B at 1.38 Å and 2 Gd at 2.33 and 2.41 Å. O2 has 2 Gd at 2.26 and 2.28 Å and 2 Cd at 2.29 Å. O3 has 1 B at 1.40 Å, 2 Cd at 2.32 and 2.36 Å and 1 Gd at 2.40 Å. O4 and O5 have 1 B at 1.39 Å and 3 Cd at 2.30 to 2.41 Å. O6 has 1 B at 1.38 Å and 4 Cd (2 at 2.30 to 2.36 and 2 at 2.75 to 2.79 Å). The shortest Cd–B distance is 2.75 Å, Cd–Cd 3.52 Å, Gd–Gd 3.57 Å and Gd–Cd 3.76 Å.", "Formation energy: −1.997 eV per atom, from hcp Gd (space group P6_3/mmc, antiferromagnetic in PBE, unlike the real metal), hcp Cd (space group P6_3/mmc), α-rhombohedral B (space group R-3m) and O₂ molecules.", "Magnetism: antiferromagnetic, with no net moment. Spins are opposed in all of the Gd–Gd pairs at 3.57 Å. The spins form alternating (1 1 −1) layers, 3.4 Å apart. The moments within atomic spheres, whose radii are about 0.4 of each atom's shortest bond and so grow with it, are Gd ±6.78 μB.", "This is the lowest state found from seven collinear starts. On the structure relaxed from parallel spins, rougher runs with fewer k-points give the states these energies in meV per Gd, by the share of Gd–Gd pairs that are opposed: this order (all at 3.57 Å, all at 8.03 Å and half at 8.92 Å), −3.5; all at 3.57 Å, none at 8.03 Å and all at 8.92 Å, −3.5; all at 3.57 Å, none at 8.03 Å and none at 8.92 Å, −3.5; half at 3.57 Å, all at 8.03 Å and half at 8.92 Å, −1.8; parallel, 0. With the full k-points, and relaxed only where that promised a gain, this state lies 3.5 meV per Gd below parallel spins. This order promised next to none, so its structure is the one to which the parallel start relaxed. The list leaves out further states, from 0.0 up.", "Band gap (PBE): 1.97 eV, indirect. The least direct gap is 2.09 eV. That is in the zone of the magnetic cell, which is twice as large as the crystal's primitive cell and folds its bands."]}, "run_times": {"this_calculation": ["PBE single point, 7 runs (spin-polarised): from 9 s (18 atoms, 32 k-points, light settings) to 28 s (36 atoms, 16 k-points, light settings) on 4 vCPUs (AMD EPYC), summing to 2.0 min.", "PBE single point, 5 runs (spin-polarised): from 9 s (36 atoms, 18 k-points, light settings) to 58 s (36 atoms, 96 k-points) on 16 vCPUs, summing to 2.1 min.", "PBE relaxation (18 atoms, 48 k-points, spin-polarised, 7 steps): 15 s on 16 vCPUs (AMD EPYC).", "PBE single point with band energies, 2 runs (36 atoms, 96 k-points, spin-polarised): 78 s (bands at 29 k-points) and 2.3 min (bands at 106 k-points) on 16 vCPUs.", "Together these used 1.7 vCPU-hours."]}}